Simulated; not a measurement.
{"formula": "C9H12O5", "space_group": "P2_1", "property": "spin–orbit splittings at the band edges", "method": {"name": "r²SCAN with spin–orbit coupling", "program": "dft", "known_error": "In our tests on 11 semiconductors with no atom heavier than tellurium, r²SCAN's split-off energies were typically 5% under the measured ones (in Carrier and Wei, arXiv:cond-mat/0403409), while its gaps are usually too narrow, and its spin splittings have had only one test against measurement (Sakano et al., arXiv:1205.3005)."}, "notes": ["The bands, and so the gap, were made self-consistent with spin–orbit coupling, with no atom moved.", "Coordinates of k are in the reciprocal axes of the conventional cell.", "The remaining notes are on the crystal's structure and ground state.", "In a crystal of molecules, the gap in r²SCAN+rVV10 was typically 35 to 45% narrower than by G₀W₀ in our tests."], "values": {"r²SCAN_gap_without_the_coupling_eV": 5.01, "r²SCAN_gap_with_the_coupling_eV": 5.01, "valence_top_at": "zone-boundary point k = (0, 0.5, 0)", "conduction_bottom_at": "zone-boundary point k = (0.5, 0, −0.5)", "valence_spin_splitting_meV": 0, "conduction_spin_splitting_meV": 0, "conduction_spin_splitting_coefficient_α_eV_Å": "under 0.05"}, "structure": {"cell": {"a": 9.828, "b": 4.425, "c": 10.643, "beta": 108.88}, "sites": [["C", "2a", 0.0169, 0, 0.1557], ["C", "2a", 0.1227, 0.1022, 0.2857], ["C", "2a", 0.1685, 0.8475, 0.4916], ["C", "2a", 0.1991, 0.9893, 0.6272], ["C", "2a", 0.2201, 0.6263, 0.978], ["C", "2a", 0.2698, 0.9492, 0.3174], ["C", "2a", 0.3106, 0.8725, 0.4633], ["C", "2a", 0.327, 0.1886, 0.6411], ["C", "2a", 0.3499, 0.8091, 0.985], ["H", "2a", 0.0102, 0.261, 0.8409], ["H", "2a", 0.06, 0.0395, 0.0747], ["H", "2a", 0.1101, 0.1214, 0.6384], ["H", "2a", 0.1324, 0.3485, 0.2831], ["H", "2a", 0.1286, 0.6153, 0.4864], ["H", "2a", 0.2284, 0.8184, 0.7052], ["H", "2a", 0.2624, 0.7405, 0.2606], ["H", "2a", 0.32, 1.0337, 0.9435], ["H", "2a", 0.3495, 0.0923, 0.2953], ["H", "2a", 0.38, 0.6758, 0.4923], ["H", "2a", 0.4058, 0.695, 0.9247], ["H", "2a", 0.4209, 0.8229, 0.0872], ["O", "2a", 0.0684, 0.0299, 0.3927], ["O", "2a", 0.1112, 0.68, 0.8658], ["O", "2a", 0.2116, 0.4446, 0.0607], ["O", "2a", 0.3773, 0.3841, 0.7222], ["O", "2a", 0.385, 0.125, 0.5451]], "relaxed_in": "r²SCAN+rVV10", "starting_structure": "a measured one from the Crystallography Open Database"}, "ground_state": {"method": "r²SCAN+rVV10", "program": "dft", "energy_above_hull_meV_per_atom": 193, "magnetic_order": "none"}, "notes_on_the_results": {"notes": ["Without the coupling, neither edge is a threefold level that lies clear of the other bands, so no split-off energy is given.", "Spins at the valence edge: the band's two branches lie within 1 meV of each other. At the zone-boundary point k = (0, 0.5, 0) the level is fourfold, or nearly, so no one linear coefficient describes it.", "Spins at the conduction edge: the band's two branches lie within 1 meV of each other. Near the zone-boundary point k = (0.5, 0, −0.5) they have no splitting that is linear in k, or one with a coefficient under 0.05 eV Å.", "The remaining notes are on the crystal's structure and ground state.", "Its volume ends 8% smaller than in the measured structure from which it began. The calculation leaves out thermal and zero-point expansion."]}, "run_times": {"this_property": ["r²SCAN single point, 2 runs (52 atoms): 11 s (30 k-points) and 15 s (100 k-points) on 16 vCPUs.", "r²SCAN single point with band energies, 3 runs (52 atoms, 30 k-points): from 12 s (bands at 20 k-points) to 24 s (bands at 58 k-points) on 16 vCPUs (Intel Xeon), summing to 50 s.", "r²SCAN+SOC single point with band energies (52 atoms, 30 k-points, with a search for the band edges over many further k-points): 3.5 min on 16 vCPUs (Intel Xeon).", "Together these used 76 vCPU-minutes."]}}